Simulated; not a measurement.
{"material": "Ti₃Cu₄ on Ga₂AsP(110)", "family": "metallic compounds on III–V and II–VI semiconductors", "design": {"semiconductor": "Ga2AsP", "face": "(110)", "contact": "Ti3Cu4"}, "name": "Ti₃Cu₄ on Ga₂AsP(110)", "semiconductor": "Ga2AsP", "semiconductor_face": "(110)", "contact": "Ti3Cu4", "contact_structure": "relaxed from COD 1525233", "contact_space_group": "I4/mmm", "spin": "none, so any magnetic order is left out", "terminating_element": null, "segregated_element": null, "method": "Periodic cells of alternating semiconductor and contact, each with two interfaces and its own orientation of the contact, which takes the strain. The learned potential PET-MAD chose each cell's endings and arrangement. Our DFT code then relaxed all but the semiconductor's middle in r²SCAN (PAW, 480 eV). A barrier joins r²SCAN's Fermi level to the bulk's HSE06 band edges through the electrostatic potential in that middle, with spin–orbit coupling in the valence edge. It and the interface energy are means of the cell's two interfaces. The interface energy is against the bulk semiconductor and the strained contact, whose strain energy is the learned potential's, at the chemical potentials given, which are in the middle of any range that is left free, and against the pure element for any added atoms. That with no reservoir has each cell at the potentials that favour it least, of those that the two crystals allow with the difference between the two mixed elements held as given. A relaxation has settled once its forces are under 0.12 eV/Å and the next step promises under 0.03 eV, or once they are under 0.35 eV/Å and two steps have gained under 0.03 eV.", "check_against_measurements": {"summary": "This method failed its comparison with measurements on such contacts. Against 47 published barriers of cleanly laid contacts on III–V crystals, nearly all pure metals and two on an antimony-covered face, it was 0.30 eV off (root mean square), and 0.19 eV too low on average. The difference between two contacts on one crystal was 0.22 eV off, which is worse than the 0.17 eV of predicting none, though the difference between two semiconductors under one metal did beat that. These compounds, the ordered alloys and interface energies are unchecked. So these values are this method's, and aren't known to be a real contact's.", "properties": {}}, "notes": ["arsenic's chemical potential is against its layers as r²SCAN relaxed them, which lie much further apart than in grey arsenic", "every interface is clean and at 0 K; the search lets the outer 3 to 4 Å of each crystal mix, which for a reactive metal can take up most or all of the contact, as that may be only 11 Å thick", "the search is short and can miss the lowest arrangement, and the barriers have no image lowering or band bending", "the k-mesh is shifted to leave out the zone's centre, so states at a band's very edge aren't sampled; a negative barrier means that the Fermi level lies in the band, and its size is rough", "VASP supplied the band edges' small steps from the k-mesh to the true extrema, and the spin–orbit shift", "the two mixed elements' chemical potentials differ as the energies of formation of GaAs and GaP do, or as nearly as the contact allows", "Ga₂AsP is an ordered crystal, which stands for the alloy with equal parts"], "caution": "Some of these results are doubtful; see the notes after them.", "electron_barrier_eV": 1.0, "hole_barrier_eV": 0.81, "hse06_band_gap_eV": 1.81, "interface_energy_J_per_m2": -0.29, "interface_energy_with_no_reservoir_J_per_m2": 0.06, "values_are": "means over the cells", "cells_without_a_result": 0, "barrier_standard_error_eV": 0.08, "barrier_standard_error_is": "from the 0.14 eV by which such a contact's cells usually scatter", "chemical_potentials_against_the_elements_eV": {"Ga": -0.44, "As": -0.44, "P": -0.59, "Ti": -0.16, "Cu": -0.12}, "cells": [{"contact_face": "(001)", "contact_strains_percent": [3.0, -2.9], "area_angstrom2": 87.4, "formula": "As29Cu36Ga59P32Ti45", "electron_barrier_eV": 1.0, "hole_barrier_eV": 0.81, "interface_energy_J_per_m2": -0.51, "rough_electron_barriers_at_the_semiconductors_upper_and_lower_faces_from_the_field_in_its_middle_eV": [0.84, 1.15], "k_mesh": [4, 2, 1], "largest_force_eV_per_angstrom": 0.117, "relaxation_settled": true, "thickest_mixed_layer_angstrom": 4.4, "contact_atoms": 81, "contact_atoms_over_3.6_angstrom_from_the_semiconductors": 34, "structure_from_the_learned_potential": {"lattice_angstrom": [[3.93, 5.561, 0.0], [-11.791, 5.561, 0.0], [-4.453, 4.779, 41.674]], "species": ["Cu", "Cu", "Cu", "Cu", "Cu", "Cu", "Cu", "Cu", "Cu", "Ti", "Ti", "Ti", "Ti", "Ti", "Ti", "Ti", "Ti", "Ti", "P", "P", "Ga", "Ti", "Ti", "Ti", "P", "Ti", "Ga", "P", "Ti", "As", "Ti", "Ti", "Ga", "Ga", "Ti", "As", "As", "Ti", "Ga", "Ga", "Ga", "As", "As", "Ti", "Ga", "P", "P", "Ga", "P", "Ga", "Ga", "Ga", "P", "Ga", "Ga", "Ga", "Ga", "As", "As", "As", "As", "Ga", "P", "Ga", "P", "Ga", "P", "Ga", "P", "As", "Ga", "As", "Ga", "As", "Ga", "As", "Ga", "Ga", "P", "Ga", "P", "Ga", "P", "Ga", "P", "As", "Ga", "As", "Ga", "As", "Ga", "As", "Ga", "Ga", "P", "Ga", "P", "Ga", "P", "Ga", "P", "As", "Ga", "As", "Ga", "As", "Ga", "As", "Ga", "Ga", "P", "Ga", "P", "Ga", "P", "Ga", "P", "As", "As", "As", "Ga", "As", "Ga", "Ga", "Ga", "Ga", "Ga", "P", "P", "Ga", "P", "Ga", "P", "As", "Ga", "As", "Ga", "Ga", "As", "As", "Ga", "Ga", "Ga", "Ti", "Ti", "Ti", "Ti", "P", "Ti", "Ti", "Ga", "Ti", "Ti", "P", "P", "P", "Ti", "Ti", "Ti", "Ti", "Ti", "Ti", "Ti", "Ti", "Ti", "Cu", "Cu", "Cu", "Cu", "Cu", "Cu", "Cu", "Cu", "Cu", "Cu", "Cu", "Cu", "Cu", "Cu", "Cu", "Cu", "Cu", "Cu", "Ti", "Ti", "Ti", "Ti", "Ti", "Ti", "Ti", "Ti", "Ti", "Cu", "Cu", "Cu", "Cu", "Cu", "Cu", "Cu", "Cu", "Cu"], "cartesian_positions_angstrom": [[-1.562, 2.005, -18.817], [-4.406, 5.878, -18.801], [-5.116, 3.398, -18.651], [-7.016, 9.507, -18.638], [1.32, 4.99, -18.485], [-4.288, 9.396, -18.53], [-1.22, 5.709, -18.553], [-10.73, 7.436, -18.487], [-7.916, 7.021, -18.501], [-5.646, 7.558, -17.425], [-3.021, 4.45, -17.433], [-2.805, 7.419, -17.275], [0.638, 7.169, -17.21], [-6.568, 5.084, -17.045], [3.378, 5.754, -17.004], [-0.516, 3.152, -16.803], [-9.467, 5.842, -16.743], [-9.28, 8.609, -16.494], [-6.89, 9.375, -16.375], [1.111, 5.034, -16.113], [-4.922, 3.28, -16.055], [-1.189, 5.838, -15.562], [-4.459, 9.139, -15.378], [-4.331, 5.923, -15.306], [0.582, 1.47, -15.14], [-7.006, 7.295, -15.035], [-2.521, 3.472, -15.075], [-2.668, 7.545, -14.73], [2.172, 6.507, -14.344], [-6.438, 4.888, -14.23], [-7.162, 10.26, -14.172], [0.022, 3.689, -14.137], [-9.252, 8.587, -13.791], [-8.943, 5.99, -13.783], [-4.73, 2.954, -13.393], [-5.565, 8.363, -13.153], [-0.136, 6.068, -13.113], [0.678, 1.503, -12.449], [-1.835, 2.781, -12.029], [-3.479, 9.314, -11.975], [-2.226, 6.982, -11.797], [-8.376, 10.277, -11.92], [-3.488, 4.697, -11.975], [-7.626, 7.72, -11.86], [0.839, 4.159, -11.59], [-9.687, 7.04, -10.114], [-6.01, 6.952, -9.939], [-7.833, 5.388, -9.992], [-1.929, 1.627, -9.805], [-7.838, 11.384, -9.771], [-4.05, 5.552, -9.74], [0.18, 5.592, -9.708], [-1.93, 6.688, -9.514], [-9.764, 8.266, -7.971], [-5.947, 8.226, -7.936], [-1.986, 8.258, -7.792], [-1.942, 2.855, -7.813], [-7.901, 4.102, -7.924], [-7.832, 9.781, -7.931], [-4.0, 4.145, -7.792], [0.104, 4.158, -7.777], [-7.87, 5.571, -5.934], [-5.929, 6.954, -5.91], [-3.962, 5.624, -5.873], [-1.974, 6.92, -5.847], [0.018, 0.057, -5.909], [-9.791, 6.954, -5.951], [0.04, 5.63, -5.858], [-1.94, 1.419, -5.899], [-7.861, 4.171, -3.931], [-5.896, 8.293, -3.931], [-3.93, 4.171, -3.931], [-1.965, 8.293, -3.931], [-7.861, 9.732, -3.931], [-9.826, 8.293, -3.931], [0.0, 4.171, -3.931], [-1.965, 2.732, -3.931], [-7.861, 5.61, -1.965], [-5.896, 6.951, -1.965], [-3.93, 5.61, -1.965], [-1.965, 6.951, -1.965], [0.0, 0.049, -1.965], [-9.826, 6.951, -1.965], [0.0, 5.61, -1.965], [-1.965, 1.39, -1.965], [-7.861, 4.171, 0.0], [-5.896, 8.293, 0.0], [-3.93, 4.171, 0.0], [-1.965, 8.293, 0.0], [-7.861, 9.732, 0.0], [-9.826, 8.293, 0.0], [0.0, 4.171, 0.0], [-1.965, 2.732, 0.0], [-7.861, 5.61, 1.965], [-5.896, 6.951, 1.965], [-3.93, 5.61, 1.965], [-1.965, 6.951, 1.965], [0.0, 0.049, 1.965], [-9.826, 6.951, 1.965], [0.0, 5.61, 1.965], [-1.965, 1.39, 1.965], [-7.861, 4.171, 3.931], [-5.896, 8.293, 3.931], [-3.93, 4.171, 3.931], [-1.965, 8.293, 3.931], [-7.861, 9.732, 3.931], [-9.826, 8.293, 3.931], [0.0, 4.171, 3.931], [-1.965, 2.732, 3.931], [-7.864, 5.607, 5.86], [-5.883, 6.904, 5.835], [-3.904, 5.577, 5.929], [-1.952, 6.954, 5.942], [-0.041, 0.061, 5.86], [-9.854, 6.923, 5.864], [0.002, 5.601, 5.938], [-1.978, 1.419, 5.939], [-7.903, 9.629, 7.735], [-7.855, 4.13, 7.785], [-3.92, 4.183, 7.972], [-5.895, 8.294, 7.708], [0.002, 4.215, 7.989], [-9.902, 8.261, 7.801], [-1.94, 2.779, 7.92], [-1.939, 8.283, 7.937], [-7.925, 11.069, 9.62], [-7.912, 5.613, 9.67], [-5.95, 6.974, 9.642], [-9.918, 6.869, 9.708], [-3.916, 5.724, 9.873], [-1.936, 1.388, 9.865], [0.006, 5.656, 10.002], [-1.943, 7.029, 9.988], [-7.816, 4.164, 11.641], [-6.068, 8.123, 11.651], [-8.344, 9.836, 11.759], [-10.082, 7.975, 11.804], [-0.911, 1.398, 12.036], [-4.186, 5.082, 12.252], [0.196, 4.788, 12.376], [-2.081, 7.861, 12.355], [-8.866, 6.08, 13.021], [-2.09, 4.71, 13.462], [-6.312, 5.678, 13.492], [-7.741, 8.292, 13.64], [-4.964, 9.091, 13.893], [0.042, 2.796, 14.06], [-2.366, 2.257, 14.097], [2.335, 5.257, 14.236], [-4.438, 3.53, 14.336], [-6.812, 10.88, 14.382], [-0.33, 6.225, 14.57], [-3.46, 6.738, 14.662], [-6.793, 3.833, 15.035], [-6.026, 7.303, 15.29], [-9.558, 8.293, 15.33], [-8.257, 5.997, 15.818], [-2.191, 4.682, 16.18], [-7.405, 9.182, 16.293], [-5.175, 5.19, 16.423], [-2.395, 1.586, 16.416], [0.509, 1.238, 16.454], [0.773, 4.372, 16.467], [-1.653, 7.839, 16.517], [-4.489, 8.628, 16.686], [-9.47, 8.204, 17.789], [-6.312, 7.093, 17.759], [-3.44, 6.548, 17.833], [-9.865, 5.039, 17.836], [2.915, 5.206, 17.789], [-3.678, 3.287, 17.854], [-0.498, 6.138, 17.861], [-0.89, 3.036, 17.886], [-7.084, 4.662, 18.028], [-2.375, 1.42, 19.06], [0.852, 4.378, 19.092], [-11.232, 6.836, 19.053], [-1.901, 8.141, 19.077], [-2.172, 4.81, 19.066], [-4.66, 8.598, 19.172], [-4.939, 5.094, 19.109], [-7.432, 8.979, 19.018], [-8.336, 6.439, 19.048], [-3.728, 3.312, 20.443], [-0.495, 6.136, 20.478], [-0.806, 2.997, 20.5], [-6.954, 4.362, 20.62], [-3.415, 6.648, 20.516], [-5.931, 10.514, 20.484], [-6.25, 7.078, 20.312], [2.917, 5.269, 20.36], [-9.531, 8.138, 20.453], [-2.356, 1.408, 21.724], [0.801, 4.444, 21.899], [-11.271, 6.767, 21.828], [-1.799, 8.063, 21.952], [-2.168, 4.823, 21.929], [-4.745, 8.534, 21.851], [-4.848, 4.992, 21.9], [-7.397, 8.878, 21.74], [-8.215, 6.41, 21.823]]}, "structure_relaxed_in_r2scan": {"lattice_angstrom": [[3.93, 5.561, 0.0], [-11.791, 5.561, 0.0], [-4.444, 4.78, 41.684]], "species": ["Cu", "Cu", "Cu", "Cu", "Cu", "Cu", "Cu", "Cu", "Cu", "Ti", "Ti", "Ti", "Ti", "Ti", "Ti", "Ti", "Ti", "Ti", "P", "P", "Ga", "Ti", "Ti", "Ti", "P", "Ti", "Ga", "P", "Ti", "As", "Ti", "Ti", "Ga", "Ga", "Ti", "As", "As", "Ti", "Ga", "Ga", "Ga", "As", "As", "Ti", "Ga", "P", "P", "Ga", "P", "Ga", "Ga", "Ga", "P", "Ga", "Ga", "Ga", "Ga", "As", "As", "As", "As", "Ga", "P", "Ga", "P", "Ga", "P", "Ga", "P", "As", "Ga", "As", "Ga", "As", "Ga", "As", "Ga", "Ga", "P", "Ga", "P", "Ga", "P", "Ga", "P", "As", "Ga", "As", "Ga", "As", "Ga", "As", "Ga", "Ga", "P", "Ga", "P", "Ga", "P", "Ga", "P", "As", "Ga", "As", "Ga", "As", "Ga", "As", "Ga", "Ga", "P", "Ga", "P", "Ga", "P", "Ga", "P", "As", "As", "As", "Ga", "As", "Ga", "Ga", "Ga", "Ga", "Ga", "P", "P", "Ga", "P", "Ga", "P", "As", "Ga", "As", "Ga", "Ga", "As", "As", "Ga", "Ga", "Ga", "Ti", "Ti", "Ti", "Ti", "P", "Ti", "Ti", "Ga", "Ti", "Ti", "P", "P", "P", "Ti", "Ti", "Ti", "Ti", "Ti", "Ti", "Ti", "Ti", "Ti", "Cu", "Cu", "Cu", "Cu", "Cu", "Cu", "Cu", "Cu", "Cu", "Cu", "Cu", "Cu", "Cu", "Cu", "Cu", "Cu", "Cu", "Cu", "Ti", "Ti", "Ti", "Ti", "Ti", "Ti", "Ti", "Ti", "Ti", "Cu", "Cu", "Cu", "Cu", "Cu", "Cu", "Cu", "Cu", "Cu"], "cartesian_positions_angstrom": [[-1.574, 2.043, -18.828], [-4.432, 5.898, -18.791], [-5.112, 3.377, -18.634], [-7.065, 9.525, -18.632], [1.333, 5.007, -18.493], [-4.277, 9.405, -18.518], [-1.247, 5.691, -18.534], [-10.732, 7.422, -18.506], [-7.948, 7.019, -18.485], [-5.678, 7.594, -17.422], [-3.056, 4.49, -17.391], [-2.838, 7.45, -17.235], [0.636, 7.184, -17.2], [-6.531, 5.063, -17.045], [3.38, 5.822, -17.013], [-0.517, 3.198, -16.816], [-9.455, 5.787, -16.705], [-9.323, 8.59, -16.511], [-6.956, 9.382, -16.358], [1.116, 5.045, -16.127], [-4.934, 3.297, -16.037], [-1.195, 5.852, -15.539], [-4.45, 9.166, -15.395], [-4.336, 5.928, -15.263], [0.534, 1.479, -15.117], [-7.019, 7.264, -15.023], [-2.536, 3.505, -15.056], [-2.666, 7.537, -14.687], [2.093, 6.575, -14.387], [-6.408, 4.872, -14.185], [-7.197, 10.266, -14.151], [0.019, 3.698, -14.143], [-9.262, 8.554, -13.809], [-8.942, 5.957, -13.79], [-4.659, 2.934, -13.388], [-5.56, 8.344, -13.157], [-0.11, 6.036, -13.091], [0.67, 1.457, -12.434], [-1.822, 2.758, -12.029], [-3.507, 9.328, -11.999], [-2.273, 6.941, -11.883], [-8.3, 10.193, -11.849], [-3.463, 4.669, -11.937], [-7.671, 7.656, -11.912], [0.883, 4.128, -11.609], [-9.675, 7.055, -10.086], [-5.999, 6.946, -9.935], [-7.815, 5.382, -9.98], [-1.913, 1.618, -9.801], [-7.813, 11.405, -9.736], [-4.035, 5.567, -9.733], [0.196, 5.588, -9.743], [-1.918, 6.724, -9.563], [-9.766, 8.276, -7.962], [-5.952, 8.215, -7.937], [-1.979, 8.258, -7.806], [-1.942, 2.853, -7.815], [-7.901, 4.091, -7.907], [-7.828, 9.781, -7.913], [-3.992, 4.153, -7.787], [0.094, 4.173, -7.776], [-7.87, 5.572, -5.936], [-5.928, 6.952, -5.904], [-3.96, 5.627, -5.876], [-1.97, 6.93, -5.855], [0.018, 0.062, -5.907], [-9.794, 6.958, -5.94], [0.035, 5.636, -5.862], [-1.941, 1.423, -5.897], [-7.861, 4.171, -3.931], [-5.896, 8.293, -3.931], [-3.93, 4.171, -3.931], [-1.965, 8.293, -3.931], [-7.861, 9.732, -3.931], [-9.826, 8.293, -3.931], [0.0, 4.171, -3.931], [-1.965, 2.732, -3.931], [-7.861, 5.61, -1.965], [-5.896, 6.951, -1.965], [-3.93, 5.61, -1.965], [-1.965, 6.951, -1.965], [0.0, 0.049, -1.965], [-9.826, 6.951, -1.965], [0.0, 5.61, -1.965], [-1.965, 1.39, -1.965], [-7.861, 4.171, 0.0], [-5.896, 8.293, 0.0], [-3.93, 4.171, 0.0], [-1.965, 8.293, 0.0], [-7.861, 9.732, 0.0], [-9.826, 8.293, 0.0], [0.0, 4.171, 0.0], [-1.965, 2.732, 0.0], [-7.861, 5.61, 1.965], [-5.896, 6.951, 1.965], [-3.93, 5.61, 1.965], [-1.965, 6.951, 1.965], [0.0, 0.049, 1.965], [-9.826, 6.951, 1.965], [0.0, 5.61, 1.965], [-1.965, 1.39, 1.965], [-7.861, 4.171, 3.931], [-5.896, 8.293, 3.931], [-3.93, 4.171, 3.931], [-1.965, 8.293, 3.931], [-7.861, 9.732, 3.931], [-9.826, 8.293, 3.931], [0.0, 4.171, 3.931], [-1.965, 2.732, 3.931], [-7.864, 5.612, 5.862], [-5.882, 6.914, 5.834], [-3.908, 5.581, 5.927], [-1.957, 6.957, 5.935], [-0.041, 0.065, 5.865], [-9.851, 6.933, 5.865], [-0.001, 5.605, 5.943], [-1.977, 1.429, 5.942], [-7.902, 9.65, 7.739], [-7.852, 4.14, 7.777], [-3.928, 4.178, 7.949], [-5.898, 8.307, 7.711], [0.003, 4.227, 7.989], [-9.9, 8.272, 7.806], [-1.94, 2.775, 7.939], [-1.944, 8.273, 7.938], [-7.927, 11.087, 9.637], [-7.918, 5.646, 9.652], [-5.943, 6.977, 9.624], [-9.919, 6.901, 9.711], [-3.925, 5.704, 9.867], [-1.927, 1.407, 9.9], [0.024, 5.662, 10.024], [-1.951, 7.012, 9.979], [-7.791, 4.196, 11.598], [-6.116, 8.163, 11.602], [-8.338, 9.868, 11.776], [-10.101, 7.959, 11.845], [-0.946, 1.423, 12.113], [-4.228, 5.008, 12.22], [0.232, 4.82, 12.41], [-2.104, 7.85, 12.335], [-8.817, 6.08, 12.998], [-2.135, 4.694, 13.445], [-6.29, 5.675, 13.523], [-7.717, 8.307, 13.643], [-4.946, 9.071, 13.814], [0.048, 2.846, 14.063], [-2.35, 2.273, 14.108], [2.357, 5.206, 14.308], [-4.471, 3.499, 14.35], [-6.79, 10.873, 14.33], [-0.368, 6.251, 14.531], [-3.445, 6.745, 14.691], [-6.807, 3.822, 15.027], [-5.996, 7.321, 15.298], [-9.54, 8.272, 15.338], [-8.24, 6.0, 15.826], [-2.166, 4.682, 16.146], [-7.392, 9.193, 16.278], [-5.188, 5.187, 16.391], [-2.388, 1.621, 16.401], [0.548, 1.196, 16.422], [0.79, 4.364, 16.448], [-1.625, 7.836, 16.514], [-4.489, 8.644, 16.681], [-9.482, 8.204, 17.788], [-6.32, 7.096, 17.754], [-3.443, 6.542, 17.803], [-9.839, 5.015, 17.865], [2.918, 5.216, 17.772], [-3.678, 3.313, 17.842], [-0.484, 6.122, 17.859], [-0.882, 3.044, 17.881], [-7.089, 4.668, 18.024], [-2.366, 1.425, 19.053], [0.876, 4.377, 19.093], [-11.229, 6.829, 19.045], [-1.902, 8.136, 19.072], [-2.174, 4.822, 19.058], [-4.666, 8.584, 19.163], [-4.947, 5.102, 19.084], [-7.445, 8.97, 19.009], [-8.336, 6.448, 19.058], [-3.728, 3.302, 20.444], [-0.488, 6.143, 20.493], [-0.806, 3.004, 20.495], [-6.95, 4.373, 20.598], [-3.414, 6.637, 20.515], [-5.939, 10.498, 20.51], [-6.243, 7.074, 20.314], [2.924, 5.258, 20.372], [-9.521, 8.139, 20.479], [-2.358, 1.428, 21.75], [0.807, 4.435, 21.906], [-11.258, 6.76, 21.859], [-1.82, 8.078, 21.948], [-2.166, 4.799, 21.949], [-4.718, 8.542, 21.876], [-4.865, 5.007, 21.898], [-7.391, 8.856, 21.784], [-8.213, 6.388, 21.846]]}}, {"contact_face": "(001)", "contact_strains_percent": [3.0, -2.9], "area_angstrom2": 87.4, "formula": "As28Cu36Ga60P33Ti46", "electron_barrier_eV": 1.14, "hole_barrier_eV": 0.67, "interface_energy_J_per_m2": -0.13, "rough_electron_barriers_at_the_semiconductors_upper_and_lower_faces_from_the_field_in_its_middle_eV": [1.3, 0.98], "k_mesh": [4, 4, 1], "largest_force_eV_per_angstrom": 0.028, "relaxation_settled": true, "thickest_mixed_layer_angstrom": 4.0, "contact_atoms": 82, "contact_atoms_over_3.6_angstrom_from_the_semiconductors": 43, "structure_from_the_learned_potential": {"lattice_angstrom": [[7.861, 5.561, 0.0], [-7.861, 5.561, 0.0], [2.195, -2.758, 42.401]], "species": ["Cu", "Cu", "Cu", "Cu", "Cu", "Cu", "Cu", "Cu", "Cu", "Ti", "Ti", "Ti", "Ti", "Ti", "Ti", "Ti", "Ti", "Ti", "P", "Ti", "Ti", "Ti", "P", "Ti", "Ti", "Ti", "P", "Ga", "Ti", "Ti", "Ga", "As", "P", "As", "Ga", "Ti", "As", "Ga", "Ga", "Ti", "As", "Ga", "Ga", "P", "P", "P", "P", "Ga", "Ga", "Ga", "Ga", "Ga", "Ga", "Ga", "Ga", "As", "As", "As", "As", "Ga", "P", "Ga", "P", "Ga", "P", "Ga", "P", "As", "Ga", "As", "Ga", "As", "Ga", "As", "Ga", "Ga", "P", "Ga", "P", "Ga", "P", "Ga", "P", "As", "Ga", "As", "Ga", "As", "Ga", "As", "Ga", "Ga", "P", "Ga", "P", "Ga", "P", "Ga", "P", "As", "Ga", "As", "Ga", "As", "Ga", "As", "Ga", "Ga", "P", "Ga", "P", "Ga", "P", "Ga", "P", "As", "As", "As", "As", "Ga", "Ga", "Ga", "Ga", "Ga", "Ga", "Ga", "P", "P", "Ga", "P", "P", "As", "Ga", "Ga", "As", "As", "Ga", "As", "Ga", "Ti", "Ga", "Ga", "P", "Ga", "P", "Ga", "Ga", "P", "P", "Ti", "Ti", "Ti", "Ti", "Ti", "Ti", "Ti", "Ti", "P", "Ti", "Ti", "Ti", "Ti", "Ti", "Ti", "Ti", "Ti", "Ti", "Cu", "Cu", "Cu", "Cu", "Cu", "Cu", "Cu", "Cu", "Cu", "Cu", "Cu", "Cu", "Cu", "Cu", "Cu", "Cu", "Cu", "Cu", "Ti", "Ti", "Ti", "Ti", "Ti", "Ti", "Ti", "Ti", "Ti", "Cu", "Cu", "Cu", "Cu", "Cu", "Cu", "Cu", "Cu", "Cu"], "cartesian_positions_angstrom": [[1.362, 9.896, -18.193], [-2.899, 9.006, -18.207], [4.037, 7.863, -18.191], [6.782, 5.994, -18.151], [-0.301, 7.363, -18.158], [-4.639, 6.747, -18.138], [2.302, 5.58, -18.077], [-1.941, 4.663, -18.064], [0.436, 3.133, -18.032], [4.62, 5.641, -16.918], [-4.169, 4.507, -16.876], [0.956, 1.002, -16.775], [-2.408, 6.961, -16.73], [2.798, 3.339, -16.748], [1.788, 7.744, -16.732], [0.105, 5.257, -16.578], [-0.779, 9.411, -16.551], [-1.737, 2.51, -16.424], [1.52, 10.002, -15.595], [-4.603, 6.561, -15.074], [2.498, 5.58, -14.992], [-2.206, 4.76, -14.879], [4.834, 6.394, -14.73], [0.563, 3.089, -14.69], [7.289, 5.819, -14.574], [3.472, 8.578, -14.547], [2.895, 3.275, -14.297], [-1.973, 7.232, -14.198], [0.393, 8.381, -14.178], [5.082, 4.068, -14.163], [0.082, 5.695, -13.939], [-1.726, 2.553, -13.56], [2.072, 7.03, -13.078], [-4.238, 5.17, -12.942], [-6.389, 6.612, -13.043], [4.331, 6.662, -12.318], [-0.007, 10.064, -12.166], [-0.523, 4.364, -11.914], [-1.904, 8.319, -11.791], [2.392, 8.854, -11.669], [3.911, 4.202, -11.654], [1.654, 3.153, -11.506], [-2.762, 3.466, -11.207], [-5.899, 6.981, -9.857], [5.864, 6.932, -9.91], [2.083, 7.096, -9.818], [-1.911, 6.946, -9.882], [-3.911, 5.576, -9.999], [-0.014, 11.207, -9.875], [0.162, 5.671, -9.886], [3.95, 5.608, -9.606], [-1.975, 2.75, -7.905], [1.93, 2.69, -7.822], [-1.95, 8.276, -7.887], [2.007, 8.314, -7.804], [0.012, 4.189, -7.924], [0.007, 9.723, -7.922], [-3.916, 4.234, -7.889], [3.915, 4.098, -7.77], [-3.91, 5.621, -5.882], [1.966, 6.944, -5.875], [-0.019, 0.029, -5.917], [-1.944, 6.952, -5.908], [0.005, 5.585, -5.908], [5.899, 6.966, -5.924], [3.939, 5.624, -5.864], [-5.907, 6.923, -5.878], [-3.93, 4.171, -3.931], [1.965, 8.293, -3.931], [0.0, 9.732, -3.931], [-1.965, 8.293, -3.931], [0.0, 4.171, -3.931], [-1.965, 2.732, -3.931], [3.93, 4.171, -3.931], [1.965, 2.732, -3.931], [-3.93, 5.61, -1.965], [1.965, 6.951, -1.965], [0.0, 0.049, -1.965], [-1.965, 6.951, -1.965], [0.0, 5.61, -1.965], [5.896, 6.951, -1.965], [3.93, 5.61, -1.965], [-5.896, 6.951, -1.965], [-3.93, 4.171, 0.0], [1.965, 8.293, 0.0], [0.0, 9.732, 0.0], [-1.965, 8.293, 0.0], [0.0, 4.171, 0.0], [-1.965, 2.732, 0.0], [3.93, 4.171, 0.0], [1.965, 2.732, 0.0], [-3.93, 5.61, 1.965], [1.965, 6.951, 1.965], [0.0, 0.049, 1.965], [-1.965, 6.951, 1.965], [0.0, 5.61, 1.965], [5.896, 6.951, 1.965], [3.93, 5.61, 1.965], [-5.896, 6.951, 1.965], [-3.93, 4.171, 3.931], [1.965, 8.293, 3.931], [0.0, 9.732, 3.931], [-1.965, 8.293, 3.931], [0.0, 4.171, 3.931], [-1.965, 2.732, 3.931], [3.93, 4.171, 3.931], [1.965, 2.732, 3.931], [-3.922, 5.612, 5.891], [1.956, 6.941, 5.872], [-0.009, 0.03, 5.918], [-1.965, 6.959, 5.904], [-0.008, 5.602, 5.889], [5.893, 6.933, 5.888], [3.923, 5.594, 5.907], [-5.901, 6.94, 5.889], [-3.918, 4.157, 7.835], [-0.006, 4.174, 7.86], [3.918, 4.152, 7.893], [-0.013, 9.74, 7.919], [1.96, 8.313, 7.805], [1.947, 2.718, 7.853], [-1.963, 2.722, 7.847], [-1.962, 8.289, 7.89], [-0.012, 5.683, 9.782], [3.909, 5.69, 9.792], [-3.87, 5.496, 9.859], [-5.88, 6.815, 9.754], [1.945, 7.007, 9.761], [-0.08, 11.111, 9.968], [5.876, 6.968, 9.832], [-1.983, 6.968, 9.872], [0.057, 4.036, 11.588], [2.037, 2.584, 11.623], [1.969, 8.387, 11.675], [3.98, 4.226, 11.784], [-3.959, 4.28, 11.929], [-2.116, 2.667, 11.863], [-0.064, 9.743, 12.033], [-2.041, 8.043, 12.05], [1.931, 4.415, 13.704], [1.514, 7.082, 13.717], [-0.707, 4.365, 13.86], [2.053, 1.912, 13.921], [-2.608, 6.31, 14.034], [4.285, 4.996, 14.045], [0.309, 11.121, 14.225], [-1.878, 1.667, 14.214], [3.096, 8.9, 14.966], [-1.541, 8.002, 15.499], [3.825, 3.028, 15.478], [-5.08, 5.712, 15.569], [-0.016, 6.036, 15.66], [0.37, 2.493, 15.68], [-2.52, 3.953, 15.708], [3.397, 6.603, 15.75], [6.112, 4.964, 15.755], [0.861, 8.785, 15.856], [1.876, 4.505, 16.388], [-2.838, 6.278, 17.177], [-2.047, 1.753, 17.36], [-7.284, 5.515, 17.394], [-4.667, 3.58, 17.475], [2.332, 2.3, 17.648], [-0.353, 4.238, 17.671], [4.077, 4.787, 17.698], [-1.193, 8.572, 17.77], [1.455, 6.655, 17.769], [-2.565, 4.054, 18.874], [-4.985, 5.719, 18.878], [6.314, 5.292, 18.966], [0.108, 2.029, 18.946], [3.693, 7.014, 18.984], [1.039, 8.918, 18.964], [-0.797, 6.357, 19.058], [-3.385, 8.2, 19.069], [1.887, 4.478, 19.138], [-2.958, 6.112, 20.242], [-1.168, 8.574, 20.305], [-7.187, 5.48, 20.157], [-0.336, 4.144, 20.274], [1.447, 6.731, 20.296], [-4.658, 3.623, 20.228], [2.305, 2.307, 20.272], [4.119, 4.876, 20.286], [-2.043, 1.891, 20.186], [-2.488, 3.974, 21.618], [-0.758, 6.338, 21.636], [1.032, 8.878, 21.614], [0.159, 1.987, 21.644], [1.88, 4.542, 21.636], [3.641, 7.069, 21.63], [-5.118, 5.802, 21.643], [-3.359, 8.292, 21.678], [6.302, 5.201, 21.59], [-2.997, 6.149, 23.051], [-1.132, 8.521, 22.944], [-7.284, 5.354, 23.095], [-0.263, 4.066, 23.013], [1.427, 6.706, 22.998], [-4.639, 3.748, 23.005], [2.338, 2.45, 23.041], [4.072, 4.945, 22.991], [-2.027, 1.797, 22.973]]}, "structure_relaxed_in_r2scan": {"lattice_angstrom": [[7.861, 5.561, 0.0], [-7.861, 5.561, 0.0], [2.205, -2.764, 42.438]], "species": ["Cu", "Cu", "Cu", "Cu", "Cu", "Cu", "Cu", "Cu", "Cu", "Ti", "Ti", "Ti", "Ti", "Ti", "Ti", "Ti", "Ti", "Ti", "P", "Ti", "Ti", "Ti", "P", "Ti", "Ti", "Ti", "P", "Ga", "Ti", "Ti", "Ga", "As", "P", "As", "Ga", "Ti", "As", "Ga", "Ga", "Ti", "As", "Ga", "Ga", "P", "P", "P", "P", "Ga", "Ga", "Ga", "Ga", "Ga", "Ga", "Ga", "Ga", "As", "As", "As", "As", "Ga", "P", "Ga", "P", "Ga", "P", "Ga", "P", "As", "Ga", "As", "Ga", "As", "Ga", "As", "Ga", "Ga", "P", "Ga", "P", "Ga", "P", "Ga", "P", "As", "Ga", "As", "Ga", "As", "Ga", "As", "Ga", "Ga", "P", "Ga", "P", "Ga", "P", "Ga", "P", "As", "Ga", "As", "Ga", "As", "Ga", "As", "Ga", "Ga", "P", "Ga", "P", "Ga", "P", "Ga", "P", "As", "As", "As", "As", "Ga", "Ga", "Ga", "Ga", "Ga", "Ga", "Ga", "P", "P", "Ga", "P", "P", "As", "Ga", "Ga", "As", "As", "Ga", "As", "Ga", "Ti", "Ga", "Ga", "P", "Ga", "P", "Ga", "Ga", "P", "P", "Ti", "Ti", "Ti", "Ti", "Ti", "Ti", "Ti", "Ti", "P", "Ti", "Ti", "Ti", "Ti", "Ti", "Ti", "Ti", "Ti", "Ti", "Cu", "Cu", "Cu", "Cu", "Cu", "Cu", "Cu", "Cu", "Cu", "Cu", "Cu", "Cu", "Cu", "Cu", "Cu", "Cu", "Cu", "Cu", "Ti", "Ti", "Ti", "Ti", "Ti", "Ti", "Ti", "Ti", "Ti", "Cu", "Cu", "Cu", "Cu", "Cu", "Cu", "Cu", "Cu", "Cu"], "cartesian_positions_angstrom": [[1.364, 9.877, -18.22], [-2.91, 9.052, -18.224], [4.019, 7.889, -18.21], [6.731, 6.038, -18.193], [-0.33, 7.343, -18.177], [-4.642, 6.752, -18.152], [2.25, 5.556, -18.111], [-1.974, 4.728, -18.081], [0.451, 3.112, -18.078], [4.554, 5.699, -16.935], [-4.186, 4.521, -16.921], [0.936, 0.976, -16.783], [-2.388, 7.031, -16.67], [2.796, 3.338, -16.811], [1.763, 7.704, -16.747], [0.07, 5.23, -16.599], [-0.796, 9.476, -16.614], [-1.721, 2.513, -16.453], [1.495, 9.958, -15.638], [-4.625, 6.529, -15.135], [2.478, 5.59, -14.984], [-2.252, 4.756, -14.923], [4.827, 6.387, -14.767], [0.524, 3.068, -14.625], [7.288, 5.819, -14.617], [3.484, 8.558, -14.63], [2.877, 3.257, -14.406], [-2.02, 7.188, -14.078], [0.343, 8.39, -14.204], [5.058, 4.069, -14.178], [0.052, 5.697, -13.933], [-1.757, 2.551, -13.57], [2.055, 7.084, -13.111], [-4.22, 5.12, -13.017], [-6.336, 6.521, -13.062], [4.276, 6.655, -12.406], [-0.01, 10.059, -12.17], [-0.465, 4.293, -11.916], [-1.931, 8.307, -11.761], [2.383, 8.894, -11.683], [3.924, 4.18, -11.683], [1.681, 3.033, -11.56], [-2.719, 3.394, -11.177], [-5.86, 6.935, -9.838], [5.865, 6.962, -9.857], [2.093, 7.118, -9.838], [-1.906, 6.938, -9.858], [-3.861, 5.484, -9.96], [-0.007, 11.221, -9.882], [0.156, 5.7, -9.93], [3.951, 5.623, -9.635], [-1.962, 2.76, -7.859], [1.943, 2.684, -7.829], [-1.949, 8.28, -7.88], [2.009, 8.309, -7.808], [0.03, 4.196, -7.946], [0.011, 9.727, -7.927], [-3.912, 4.224, -7.825], [3.917, 4.111, -7.786], [-3.908, 5.635, -5.867], [1.967, 6.948, -5.877], [-0.005, 0.028, -5.919], [-1.939, 6.957, -5.902], [0.012, 5.586, -5.92], [5.909, 6.957, -5.906], [3.938, 5.623, -5.873], [-5.901, 6.931, -5.87], [-3.93, 4.171, -3.931], [1.965, 8.293, -3.931], [0.0, 9.732, -3.931], [-1.965, 8.293, -3.931], [0.0, 4.171, -3.931], [-1.965, 2.732, -3.931], [3.93, 4.171, -3.931], [1.965, 2.732, -3.931], [-3.93, 5.61, -1.965], [1.965, 6.951, -1.965], [0.0, 0.049, -1.965], [-1.965, 6.951, -1.965], [0.0, 5.61, -1.965], [5.896, 6.951, -1.965], [3.93, 5.61, -1.965], [-5.896, 6.951, -1.965], [-3.93, 4.171, 0.0], [1.965, 8.293, 0.0], [0.0, 9.732, 0.0], [-1.965, 8.293, 0.0], [0.0, 4.171, 0.0], [-1.965, 2.732, 0.0], [3.93, 4.171, 0.0], [1.965, 2.732, 0.0], [-3.93, 5.61, 1.965], [1.965, 6.951, 1.965], [0.0, 0.049, 1.965], [-1.965, 6.951, 1.965], [0.0, 5.61, 1.965], [5.896, 6.951, 1.965], [3.93, 5.61, 1.965], [-5.896, 6.951, 1.965], [-3.93, 4.171, 3.931], [1.965, 8.293, 3.931], [0.0, 9.732, 3.931], [-1.965, 8.293, 3.931], [0.0, 4.171, 3.931], [-1.965, 2.732, 3.931], [3.93, 4.171, 3.931], [1.965, 2.732, 3.931], [-3.915, 5.61, 5.897], [1.968, 6.944, 5.874], [0.0, 0.034, 5.918], [-1.957, 6.958, 5.902], [0.003, 5.607, 5.892], [5.902, 6.936, 5.883], [3.931, 5.597, 5.909], [-5.894, 6.938, 5.886], [-3.903, 4.15, 7.835], [0.011, 4.174, 7.857], [3.923, 4.144, 7.881], [0.005, 9.733, 7.908], [1.975, 8.305, 7.813], [1.956, 2.706, 7.851], [-1.944, 2.719, 7.839], [-1.952, 8.288, 7.886], [0.017, 5.678, 9.79], [3.921, 5.672, 9.784], [-3.845, 5.497, 9.859], [-5.852, 6.806, 9.749], [1.974, 7.008, 9.774], [-0.045, 11.094, 9.961], [5.898, 6.934, 9.794], [-1.958, 6.964, 9.857], [0.044, 3.998, 11.567], [2.035, 2.58, 11.618], [2.024, 8.366, 11.725], [4.011, 4.216, 11.783], [-3.882, 4.292, 11.946], [-2.105, 2.598, 11.825], [-0.039, 9.725, 12.048], [-2.023, 8.011, 12.054], [1.949, 4.469, 13.655], [1.499, 7.093, 13.763], [-0.687, 4.402, 13.821], [2.034, 1.922, 13.909], [-2.647, 6.31, 14.002], [4.291, 5.017, 14.023], [0.321, 11.174, 14.19], [-1.88, 1.657, 14.16], [3.088, 8.966, 14.973], [-1.572, 8.023, 15.459], [3.804, 3.067, 15.482], [-5.101, 5.787, 15.644], [-0.03, 6.071, 15.64], [0.329, 2.522, 15.696], [-2.494, 3.954, 15.696], [3.399, 6.669, 15.778], [6.104, 5.007, 15.773], [0.856, 8.813, 15.876], [1.866, 4.529, 16.373], [-2.844, 6.285, 17.193], [-2.05, 1.766, 17.39], [-7.325, 5.536, 17.42], [-4.67, 3.626, 17.489], [2.333, 2.339, 17.632], [-0.35, 4.266, 17.655], [4.055, 4.802, 17.682], [-1.208, 8.567, 17.718], [1.438, 6.667, 17.76], [-2.556, 4.019, 18.888], [-5.036, 5.747, 18.887], [6.279, 5.253, 18.97], [0.101, 2.057, 18.956], [3.67, 7.059, 18.971], [1.031, 8.932, 18.956], [-0.813, 6.384, 19.049], [-3.367, 8.228, 19.071], [1.873, 4.5, 19.136], [-2.976, 6.104, 20.225], [-1.155, 8.587, 20.297], [-7.233, 5.482, 20.176], [-0.338, 4.175, 20.275], [1.436, 6.739, 20.306], [-4.672, 3.646, 20.224], [2.306, 2.331, 20.268], [4.092, 4.903, 20.289], [-2.052, 1.858, 20.194], [-2.494, 3.972, 21.615], [-0.762, 6.347, 21.639], [1.024, 8.896, 21.623], [0.149, 2.016, 21.644], [1.874, 4.543, 21.65], [3.636, 7.078, 21.627], [-5.133, 5.802, 21.643], [-3.371, 8.293, 21.666], [6.289, 5.205, 21.604], [-2.985, 6.144, 23.03], [-1.164, 8.534, 22.956], [-7.297, 5.41, 23.113], [-0.281, 4.102, 23.044], [1.44, 6.708, 23.018], [-4.638, 3.723, 23.025], [2.322, 2.433, 23.051], [4.056, 4.939, 23.012], [-2.037, 1.806, 22.974]]}}, {"contact_face": "(001)", "contact_strains_percent": [5.0, -2.6], "area_angstrom2": 109.3, "formula": "As35Cu44Ga72P40Ti56", "electron_barrier_eV": 0.86, "hole_barrier_eV": 0.94, "interface_energy_J_per_m2": -0.22, "k_mesh": [4, 2, 1], "largest_force_eV_per_angstrom": 0.047, "relaxation_settled": true, "thickest_mixed_layer_angstrom": 3.9, "contact_atoms": 100, "contact_atoms_over_3.6_angstrom_from_the_semiconductors": 44, "structure_from_the_learned_potential": {"lattice_angstrom": [[-7.861, 5.561, 0.0], [-3.93, -11.122, 0.0], [2.168, 1.981, 40.834]], "species": ["Cu", "Cu", "Cu", "Cu", "Cu", "Cu", "Cu", "Cu", "Cu", "Cu", "Cu", "Ti", "Ti", "Ti", "Ti", "Ti", "Ti", "Ti", "Ti", "Ti", "Ti", "Ti", "P", "P", "P", "Ga", "P", "Ti", "Ti", "Ti", "Ti", "Ti", "Ti", "Ti", "Ti", "Ti", "Ti", "Ti", "Ga", "Ga", "P", "Ga", "Ga", "As", "Ga", "As", "As", "Ga", "As", "Ga", "Ti", "Ga", "As", "P", "P", "Ga", "P", "Ga", "Ga", "Ga", "P", "P", "Ga", "Ga", "Ga", "Ga", "Ga", "Ga", "As", "As", "As", "As", "As", "Ga", "P", "Ga", "P", "Ga", "P", "Ga", "P", "Ga", "P", "As", "Ga", "As", "Ga", "As", "Ga", "As", "Ga", "As", "Ga", "Ga", "P", "Ga", "P", "Ga", "P", "Ga", "P", "Ga", "P", "As", "Ga", "As", "Ga", "As", "Ga", "As", "Ga", "As", "Ga", "Ga", "P", "Ga", "P", "Ga", "P", "Ga", "P", "Ga", "P", "As", "Ga", "As", "Ga", "As", "Ga", "As", "Ga", "As", "Ga", "Ga", "P", "Ga", "P", "Ga", "P", "Ga", "P", "Ga", "P", "As", "As", "As", "As", "As", "Ga", "Ga", "Ga", "Ga", "Ga", "Ga", "Ga", "Ga", "Ga", "Ga", "P", "P", "P", "P", "P", "Ga", "As", "Ga", "As", "As", "Ga", "As", "Ti", "Ga", "Ti", "Ga", "Ga", "P", "Ga", "As", "P", "Ti", "P", "Ti", "Ti", "Ti", "Ti", "Ti", "Ti", "Ti", "Ti", "P", "P", "Ga", "Ti", "Ti", "Ti", "Ti", "Ti", "Ti", "Ti", "Ti", "Ti", "Ti", "Ti", "Cu", "Cu", "Cu", "Cu", "Cu", "Cu", "Cu", "Cu", "Cu", "Cu", "Cu", "Cu", "Cu", "Cu", "Cu", "Cu", "Cu", "Cu", "Cu", "Cu", "Cu", "Cu", "Ti", "Ti", "Ti", "Ti", "Ti", "Ti", "Ti", "Ti", "Ti", "Ti", "Ti", "Cu", "Cu", "Cu", "Cu", "Cu", "Cu", "Cu", "Cu", "Cu", "Cu", "Cu"], "cartesian_positions_angstrom": [[-1.924, -4.467, -18.088], [-7.384, 3.525, -18.04], [-4.447, -6.805, -17.967], [-5.45, 1.208, -17.997], [-1.258, -0.006, -17.944], [-8.692, -5.394, -17.911], [-7.966, -1.048, -17.912], [-3.886, -2.106, -18.001], [-7.112, -8.288, -17.907], [-10.588, -3.32, -17.866], [-6.209, -3.43, -17.908], [-1.738, -2.278, -16.738], [-7.658, 1.35, -16.699], [-6.335, -5.916, -16.668], [-3.904, -4.324, -16.56], [-10.141, -1.039, -16.548], [-5.756, -1.079, -16.568], [-5.117, -8.897, -16.463], [-5.392, 3.21, -16.433], [-3.544, 0.696, -16.276], [-10.863, -5.518, -16.28], [-8.377, -3.292, -15.977], [-8.439, -5.849, -15.607], [-1.427, -0.292, -15.51], [-10.794, -3.144, -15.412], [-5.826, -3.336, -15.423], [-7.946, -0.656, -15.337], [-1.851, -4.349, -14.805], [-4.474, -6.759, -14.738], [-3.532, -1.765, -14.693], [-5.874, 1.076, -14.715], [-7.121, -7.874, -14.65], [-7.932, 3.399, -14.336], [-4.552, -9.92, -13.847], [-6.767, -5.107, -13.824], [-9.611, -1.496, -13.664], [-6.587, -1.745, -13.604], [-9.686, -6.105, -13.612], [-4.18, -4.32, -13.59], [-3.588, 0.776, -13.472], [-8.446, -3.53, -13.501], [-7.876, 0.652, -13.015], [-5.703, 2.353, -12.364], [-3.978, -7.787, -12.333], [-2.061, -2.897, -12.291], [-4.203, -1.299, -12.121], [-8.04, 4.775, -12.144], [-10.226, -4.025, -11.962], [-7.758, -6.747, -11.951], [-6.213, -8.845, -11.844], [-5.336, -5.848, -11.718], [-6.129, -3.231, -11.669], [-8.148, -1.349, -11.514], [-5.855, 1.543, -9.994], [-1.929, -3.947, -9.967], [-4.044, 0.027, -9.938], [-2.043, 1.304, -9.738], [-7.835, 0.288, -9.79], [-3.634, -5.595, -9.878], [-7.932, 5.517, -9.786], [-9.857, -4.287, -9.701], [-5.87, -4.303, -9.65], [-7.895, -5.575, -9.7], [-5.881, 2.708, -7.898], [-2.007, -2.802, -7.891], [-5.869, -8.406, -7.829], [-9.793, -2.786, -7.829], [-5.916, -2.785, -7.779], [-3.973, -1.372, -7.926], [-7.854, -1.309, -7.89], [-3.889, -6.953, -7.866], [-7.869, 4.113, -7.847], [-7.845, -7.014, -7.794], [-7.86, -5.514, -5.872], [-5.901, 1.386, -5.917], [-7.867, 0.052, -5.878], [-9.81, -4.173, -5.899], [-3.918, -5.514, -5.889], [-1.954, 1.37, -5.888], [-3.94, 0.043, -5.909], [-5.898, -4.182, -5.88], [-3.915, -11.084, -5.898], [-1.976, -4.157, -5.925], [-7.861, -6.951, -3.931], [-5.896, 2.732, -3.931], [-7.861, -1.39, -3.931], [-9.826, -2.83, -3.931], [-3.93, -6.951, -3.931], [-5.896, -8.391, -3.931], [-3.93, -1.39, -3.931], [-5.896, -2.83, -3.931], [-7.861, 4.171, -3.931], [-1.965, -2.83, -3.931], [-7.861, -5.512, -1.965], [-5.896, 1.39, -1.965], [-7.861, 0.049, -1.965], [-9.826, -4.171, -1.965], [-3.93, -5.512, -1.965], [-1.965, 1.39, -1.965], [-3.93, 0.049, -1.965], [-5.896, -4.171, -1.965], [-3.93, -11.073, -1.965], [-1.965, -4.171, -1.965], [-7.861, -6.951, 0.0], [-5.896, 2.732, 0.0], [-7.861, -1.39, 0.0], [-9.826, -2.83, 0.0], [-3.93, -6.951, 0.0], [-5.896, -8.391, 0.0], [-3.93, -1.39, 0.0], [-5.896, -2.83, 0.0], [-7.861, 4.171, 0.0], [-1.965, -2.83, 0.0], [-7.861, -5.512, 1.965], [-5.896, 1.39, 1.965], [-7.861, 0.049, 1.965], [-9.826, -4.171, 1.965], [-3.93, -5.512, 1.965], [-1.965, 1.39, 1.965], [-3.93, 0.049, 1.965], [-5.896, -4.171, 1.965], [-3.93, -11.073, 1.965], [-1.965, -4.171, 1.965], [-7.861, -6.951, 3.931], [-5.896, 2.732, 3.931], [-7.861, -1.39, 3.931], [-9.826, -2.83, 3.931], [-3.93, -6.951, 3.931], [-5.896, -8.391, 3.931], [-3.93, -1.39, 3.931], [-5.896, -2.83, 3.931], [-7.861, 4.171, 3.931], [-1.965, -2.83, 3.931], [-7.872, -5.526, 5.901], [-5.887, 1.395, 5.928], [-7.844, 0.037, 5.906], [-9.839, -4.2, 5.874], [-3.936, -5.481, 5.862], [-1.978, 1.368, 5.877], [-3.935, 0.027, 5.906], [-5.908, -4.163, 5.906], [-3.947, -11.105, 5.901], [-1.955, -4.178, 5.912], [-7.908, 4.113, 7.884], [-3.92, -6.953, 7.787], [-3.914, -1.416, 7.897], [-7.845, -1.399, 7.88], [-7.87, -6.883, 7.931], [-9.828, -2.811, 7.777], [-5.899, -8.343, 7.766], [-5.882, 2.771, 7.88], [-5.873, -2.856, 7.892], [-2.006, -2.922, 7.934], [-7.868, 5.704, 9.708], [-3.909, 0.14, 9.748], [-7.902, 0.051, 9.838], [-4.022, -5.864, 9.941], [-7.919, -5.363, 9.901], [-9.882, -4.033, 9.776], [-5.791, -4.232, 9.857], [-1.967, 1.508, 9.775], [-2.1, -4.319, 9.928], [-5.917, 1.414, 9.908], [-10.928, -2.903, 11.638], [-7.794, 4.071, 11.604], [-5.602, -7.717, 11.245], [-7.736, -1.557, 11.691], [-3.341, -0.758, 12.004], [-5.528, -2.734, 11.691], [-7.75, -6.693, 11.9], [-5.85, 0.017, 12.126], [-1.98, -3.062, 11.95], [-1.061, 0.615, 12.863], [-10.616, -6.068, 13.633], [-5.669, 2.738, 12.07], [-5.455, -8.348, 13.66], [-7.613, 1.351, 13.457], [-2.653, -6.566, 13.439], [-4.512, -3.941, 13.59], [-3.678, 1.3, 13.693], [-8.536, -3.462, 13.694], [-8.704, 3.524, 14.173], [-8.085, -1.165, 14.347], [-10.834, -3.363, 14.342], [-8.276, -5.692, 14.276], [-4.118, -1.598, 14.529], [-2.307, -4.326, 14.466], [-4.953, -6.189, 14.606], [-6.483, -3.581, 14.818], [-5.811, 0.342, 14.719], [-2.009, -0.105, 15.12], [-7.327, -7.816, 15.314], [-5.961, 2.946, 15.483], [-5.173, -8.936, 16.153], [-4.379, -3.985, 16.314], [-2.655, -6.696, 16.147], [-7.97, 1.026, 16.149], [-7.462, 5.418, 16.038], [-8.725, -3.509, 16.251], [-3.942, 0.765, 16.394], [-2.081, -2.29, 16.44], [-6.183, -1.347, 16.439], [-6.784, -5.631, 16.596], [-9.165, -5.935, 17.471], [-2.3, -4.672, 17.657], [-10.901, -3.488, 17.557], [-4.774, -6.642, 17.674], [-3.297, 3.138, 17.748], [-4.067, -1.56, 17.823], [-7.634, 3.254, 17.589], [-8.402, -1.24, 17.667], [-6.545, -3.372, 17.795], [-1.756, -0.082, 17.737], [-5.97, 1.119, 17.74], [-8.064, 0.964, 18.93], [-2.68, -6.909, 18.905], [-8.754, -3.54, 18.891], [-7.371, 5.457, 18.8], [-2.038, -2.459, 18.992], [-4.452, -4.111, 18.938], [-5.21, -8.937, 18.864], [-3.748, 0.825, 18.976], [-6.232, -1.132, 19.007], [-6.879, -5.67, 19.045], [-5.47, 3.173, 18.89], [-7.706, 3.19, 20.208], [-2.374, -4.646, 20.294], [-8.412, -1.294, 20.322], [-10.96, -3.492, 20.262], [-1.698, -0.019, 20.272], [-4.102, -1.678, 20.366], [-4.824, -6.433, 20.322], [-3.26, 3.052, 20.283], [-5.842, 0.968, 20.363], [-6.54, -3.473, 20.35], [-9.102, -5.726, 20.186], [-8.016, 0.903, 21.641], [-2.759, -6.966, 21.702], [-8.726, -3.487, 21.684], [-7.372, 5.376, 21.533], [-2.038, -2.49, 21.681], [-4.43, -4.041, 21.63], [-5.206, -8.906, 21.75], [-3.662, 0.878, 21.645], [-6.25, -1.207, 21.79], [-6.951, -5.643, 21.666], [-5.458, 3.232, 21.57]]}, "structure_relaxed_in_r2scan": {"lattice_angstrom": [[-7.861, 5.561, 0.0], [-3.93, -11.122, 0.0], [2.169, 1.962, 40.844]], "species": ["Cu", "Cu", "Cu", "Cu", "Cu", "Cu", "Cu", "Cu", "Cu", "Cu", "Cu", "Ti", "Ti", "Ti", "Ti", "Ti", "Ti", "Ti", "Ti", "Ti", "Ti", "Ti", "P", "P", "P", "Ga", "P", "Ti", "Ti", "Ti", "Ti", "Ti", "Ti", "Ti", "Ti", "Ti", "Ti", "Ti", "Ga", "Ga", "P", "Ga", "Ga", "As", "Ga", "As", "As", "Ga", "As", "Ga", "Ti", "Ga", "As", "P", "P", "Ga", "P", "Ga", "Ga", "Ga", "P", "P", "Ga", "Ga", "Ga", "Ga", "Ga", "Ga", "As", "As", "As", "As", "As", "Ga", "P", "Ga", "P", "Ga", "P", "Ga", "P", "Ga", "P", "As", "Ga", "As", "Ga", "As", "Ga", "As", "Ga", "As", "Ga", "Ga", "P", "Ga", "P", "Ga", "P", "Ga", "P", "Ga", "P", "As", "Ga", "As", "Ga", "As", "Ga", "As", "Ga", "As", "Ga", "Ga", "P", "Ga", "P", "Ga", "P", "Ga", "P", "Ga", "P", "As", "Ga", "As", "Ga", "As", "Ga", "As", "Ga", "As", "Ga", "Ga", "P", "Ga", "P", "Ga", "P", "Ga", "P", "Ga", "P", "As", "As", "As", "As", "As", "Ga", "Ga", "Ga", "Ga", "Ga", "Ga", "Ga", "Ga", "Ga", "Ga", "P", "P", "P", "P", "P", "Ga", "As", "Ga", "As", "As", "Ga", "As", "Ti", "Ga", "Ti", "Ga", "Ga", "P", "Ga", "As", "P", "Ti", "P", "Ti", "Ti", "Ti", "Ti", "Ti", "Ti", "Ti", "Ti", "P", "P", "Ga", "Ti", "Ti", "Ti", "Ti", "Ti", "Ti", "Ti", "Ti", "Ti", "Ti", "Ti", "Cu", "Cu", "Cu", "Cu", "Cu", "Cu", "Cu", "Cu", "Cu", "Cu", "Cu", "Cu", "Cu", "Cu", "Cu", "Cu", "Cu", "Cu", "Cu", "Cu", "Cu", "Cu", "Ti", "Ti", "Ti", "Ti", "Ti", "Ti", "Ti", "Ti", "Ti", "Ti", "Ti", "Cu", "Cu", "Cu", "Cu", "Cu", "Cu", "Cu", "Cu", "Cu", "Cu", "Cu"], "cartesian_positions_angstrom": [[-1.92, -4.452, -18.086], [-7.38, 3.508, -18.043], [-4.43, -6.755, -17.957], [-5.467, 1.177, -18.022], [-1.292, 0.034, -17.961], [-8.71, -5.381, -17.914], [-7.993, -1.056, -17.936], [-3.865, -2.015, -17.981], [-7.13, -8.296, -17.92], [-10.602, -3.315, -17.87], [-6.228, -3.458, -17.906], [-1.706, -2.237, -16.72], [-7.653, 1.319, -16.684], [-6.354, -5.934, -16.691], [-3.905, -4.263, -16.587], [-10.138, -1.018, -16.524], [-5.81, -1.122, -16.578], [-5.132, -8.901, -16.461], [-5.412, 3.164, -16.417], [-3.56, 0.642, -16.361], [-10.87, -5.525, -16.318], [-8.377, -3.287, -15.959], [-8.468, -5.863, -15.625], [-1.438, -0.271, -15.444], [-10.805, -3.134, -15.407], [-5.837, -3.372, -15.406], [-7.952, -0.669, -15.281], [-1.832, -4.314, -14.822], [-4.47, -6.745, -14.756], [-3.569, -1.779, -14.697], [-5.864, 0.992, -14.682], [-7.144, -7.824, -14.652], [-7.935, 3.373, -14.333], [-4.517, -9.904, -13.828], [-6.803, -5.12, -13.822], [-9.629, -1.508, -13.631], [-6.547, -1.79, -13.559], [-9.674, -5.978, -13.613], [-4.191, -4.322, -13.602], [-3.494, 0.759, -13.543], [-8.476, -3.548, -13.469], [-7.868, 0.647, -13.003], [-5.687, 2.35, -12.408], [-3.998, -7.77, -12.349], [-2.058, -2.917, -12.337], [-4.211, -1.313, -12.114], [-7.976, 4.727, -12.148], [-10.236, -3.935, -11.931], [-7.78, -6.765, -11.946], [-6.216, -8.852, -11.857], [-5.358, -5.87, -11.732], [-6.168, -3.223, -11.571], [-8.163, -1.32, -11.507], [-5.844, 1.572, -9.988], [-1.913, -3.937, -9.968], [-4.057, 0.019, -9.934], [-2.049, 1.289, -9.742], [-7.812, 0.309, -9.773], [-3.602, -5.59, -9.929], [-7.936, 5.501, -9.797], [-9.858, -4.306, -9.69], [-5.874, -4.343, -9.6], [-7.889, -5.608, -9.703], [-5.888, 2.712, -7.893], [-2.009, -2.81, -7.895], [-5.867, -8.411, -7.847], [-9.797, -2.787, -7.84], [-5.914, -2.792, -7.776], [-3.971, -1.375, -7.915], [-7.851, -1.308, -7.882], [-3.896, -6.945, -7.891], [-7.877, 4.118, -7.83], [-7.847, -7.018, -7.776], [-7.859, -5.505, -5.874], [-5.903, 1.388, -5.905], [-7.871, 0.057, -5.882], [-9.808, -4.162, -5.896], [-3.921, -5.527, -5.906], [-1.951, 1.377, -5.886], [-3.939, 0.049, -5.917], [-5.895, -4.182, -5.868], [-3.912, -11.073, -5.9], [-1.982, -4.161, -5.917], [-7.861, -6.951, -3.931], [-5.896, 2.732, -3.931], [-7.861, -1.39, -3.931], [-9.826, -2.83, -3.931], [-3.93, -6.951, -3.931], [-5.896, -8.391, -3.931], [-3.93, -1.39, -3.931], [-5.896, -2.83, -3.931], [-7.861, 4.171, -3.931], [-1.965, -2.83, -3.931], [-7.861, -5.512, -1.965], [-5.896, 1.39, -1.965], [-7.861, 0.049, -1.965], [-9.826, -4.171, -1.965], [-3.93, -5.512, -1.965], [-1.965, 1.39, -1.965], [-3.93, 0.049, -1.965], [-5.896, -4.171, -1.965], [-3.93, -11.073, -1.965], [-1.965, -4.171, -1.965], [-7.861, -6.951, 0.0], [-5.896, 2.732, 0.0], [-7.861, -1.39, 0.0], [-9.826, -2.83, 0.0], [-3.93, -6.951, 0.0], [-5.896, -8.391, 0.0], [-3.93, -1.39, 0.0], [-5.896, -2.83, 0.0], [-7.861, 4.171, 0.0], [-1.965, -2.83, 0.0], [-7.861, -5.512, 1.965], [-5.896, 1.39, 1.965], [-7.861, 0.049, 1.965], [-9.826, -4.171, 1.965], [-3.93, -5.512, 1.965], [-1.965, 1.39, 1.965], [-3.93, 0.049, 1.965], [-5.896, -4.171, 1.965], [-3.93, -11.073, 1.965], [-1.965, -4.171, 1.965], [-7.861, -6.951, 3.931], [-5.896, 2.732, 3.931], [-7.861, -1.39, 3.931], [-9.826, -2.83, 3.931], [-3.93, -6.951, 3.931], [-5.896, -8.391, 3.931], [-3.93, -1.39, 3.931], [-5.896, -2.83, 3.931], [-7.861, 4.171, 3.931], [-1.965, -2.83, 3.931], [-7.86, -5.506, 5.897], [-5.889, 1.395, 5.909], [-7.859, 0.05, 5.909], [-9.834, -4.179, 5.887], [-3.937, -5.477, 5.871], [-1.97, 1.38, 5.877], [-3.927, 0.04, 5.905], [-5.903, -4.143, 5.9], [-3.945, -11.093, 5.903], [-1.968, -4.166, 5.912], [-7.926, 4.105, 7.862], [-3.931, -6.901, 7.818], [-3.909, -1.374, 7.902], [-7.858, -1.356, 7.897], [-7.834, -6.905, 7.888], [-9.845, -2.755, 7.785], [-5.86, -8.354, 7.786], [-5.875, 2.79, 7.847], [-5.886, -2.798, 7.872], [-2.029, -2.926, 7.954], [-7.912, 5.656, 9.718], [-3.874, 0.2, 9.762], [-7.888, 0.1, 9.88], [-4.078, -5.804, 10.005], [-7.895, -5.398, 9.84], [-9.883, -4.145, 9.694], [-5.828, -4.181, 9.788], [-1.917, 1.566, 9.834], [-2.113, -4.296, 9.963], [-5.898, 1.419, 9.831], [-10.43, -3.505, 11.86], [-7.758, 4.012, 11.603], [-5.525, -7.53, 11.306], [-7.78, -1.555, 11.718], [-3.382, -0.785, 11.983], [-5.568, -2.769, 11.674], [-7.798, -6.672, 11.855], [-5.87, -0.019, 12.172], [-1.999, -3.049, 12.007], [-1.086, 0.501, 12.916], [-10.568, -6.099, 13.598], [-5.579, 2.667, 11.956], [-5.492, -8.399, 13.6], [-7.633, 1.301, 13.453], [-2.666, -6.552, 13.427], [-4.5, -3.922, 13.569], [-3.687, 1.263, 13.689], [-8.589, -3.462, 13.676], [-8.635, 3.504, 14.214], [-8.15, -1.19, 14.456], [-10.912, -3.322, 14.347], [-8.25, -5.699, 14.278], [-4.06, -1.611, 14.58], [-2.301, -4.312, 14.486], [-4.961, -6.189, 14.569], [-6.502, -3.589, 14.74], [-5.809, 0.3, 14.732], [-1.991, -0.129, 15.12], [-7.321, -7.83, 15.27], [-5.917, 2.853, 15.466], [-5.176, -8.943, 16.114], [-4.394, -3.958, 16.302], [-2.698, -6.653, 16.151], [-7.963, 1.018, 16.122], [-7.439, 5.407, 16.011], [-8.74, -3.508, 16.211], [-3.918, 0.743, 16.388], [-2.066, -2.27, 16.442], [-6.191, -1.416, 16.423], [-6.778, -5.638, 16.547], [-9.161, -5.935, 17.448], [-2.298, -4.628, 17.658], [-10.925, -3.457, 17.53], [-4.796, -6.658, 17.655], [-3.322, 3.105, 17.71], [-4.082, -1.556, 17.806], [-7.602, 3.251, 17.555], [-8.417, -1.23, 17.623], [-6.581, -3.428, 17.786], [-1.714, -0.061, 17.731], [-5.965, 1.04, 17.746], [-8.068, 0.969, 18.924], [-2.679, -6.878, 18.881], [-8.781, -3.542, 18.874], [-7.359, 5.457, 18.793], [-2.028, -2.422, 18.98], [-4.459, -4.084, 18.92], [-5.222, -8.931, 18.839], [-3.736, 0.807, 18.963], [-6.257, -1.178, 18.994], [-6.915, -5.708, 19.003], [-5.473, 3.152, 18.869], [-7.706, 3.194, 20.2], [-2.379, -4.627, 20.282], [-8.416, -1.303, 20.302], [-10.978, -3.469, 20.241], [-1.704, 0.001, 20.282], [-4.104, -1.675, 20.364], [-4.842, -6.419, 20.299], [-3.257, 3.044, 20.258], [-5.842, 0.933, 20.329], [-6.551, -3.51, 20.342], [-9.109, -5.734, 20.19], [-8.024, 0.897, 21.636], [-2.757, -6.936, 21.708], [-8.747, -3.504, 21.683], [-7.374, 5.386, 21.551], [-2.038, -2.465, 21.682], [-4.446, -4.056, 21.632], [-5.204, -8.885, 21.728], [-3.682, 0.852, 21.65], [-6.262, -1.228, 21.797], [-6.957, -5.656, 21.676], [-5.464, 3.191, 21.56]]}}], "notes_on_the_results": {"notes": ["in all of its cells the two crystals have mixed, so the interface isn't abrupt: the barrier there is that of the mixed layer found, and not of the contact's own crystal and face, and the interface energy includes the heat of that reaction, as far as this thin cell and short search let it go", "the search could add or remove atoms at the chemical potentials given, as if from a reservoir, and the interface energy includes what that gained; had the two crystals been their only source, with pure elements left over or the alloy's proportions shifted, the same cells would give 0.06 J/m², or less if those elements reacted in turn"]}, "run_times": ["structure search with the learned potential PET-MAD, 3 runs (201 to 247 atoms): 1,266 to 1,928 s each on 16 vCPUs (AMD EPYC, Intel Xeon).", "r²SCAN relaxation in our DFT code, 3 runs (201 to 247 atoms): 140 to 519 s each on 60 vCPUs (AMD EPYC, Intel Xeon).", "r²SCAN single point in our DFT code (201 atoms): 506 s on 60 vCPUs (AMD EPYC).", "r²SCAN single point in our DFT code, 2 runs (203 to 247 atoms): 376 to 500 s each on 60 vCPUs (Intel Xeon)."]}